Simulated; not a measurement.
{"formula": "MgMn2(PO4)2F2", "space_group": "P-1", "property": "magnetic ordering temperature, exchange couplings and magnons", "method": {"name": "r²SCAN+U (U = 1.7 eV on Mn) fit to collinear orders' energies, with a classical Monte Carlo", "program": "The DFT code and UppASD 6.0.2", "known_error": "On oxides and fluorides with a U it was mostly too low, and came within a quarter of the measured ordering temperature for 7 of 9 in our first test but only 1 of 11 in a second, where it gave 0.1 to 2 times the measured one, and it was far too high for a ferromagnetic iodide."}, "notes": ["These values belong to the calculated collinear order, which may well not be the real one, and another order would have others.", "The couplings are from the energies of collinear orders, with the relaxed crystal held. 27 runs were made, in cells of up to 30 atoms. The k-meshes have 30 to 72 points.", "The Curie–Weiss temperature is much rougher than an ordering temperature, and can have the wrong sign where couplings compete.", "A coupling's neighbours are the number of such pairs that an atom of its first site has, on average.", "With the same couplings, quantum spins S would have mean-field and Curie–Weiss temperatures (S + 1)/S times as large as these classical ones.", "With a U the couplings and magnons may still be too strong. Classical spins order too low, which can hide that in the temperature.", "An element's sites are numbered as they come in the structure.", "The remaining notes are on the crystal's structure and ground state.", "In our tests on oxides, the gap in r²SCAN with a U missed measured ones by 0.5 eV on average, and was about as often too wide as too narrow.", "r²SCAN+U can choose the wrong magnetic order, or give one to a crystal that really has none."], "caution": "The crystal's structure or ground state is in some doubt; see the notes after the results.", "structure": {"cell": {"a": 5.084, "b": 5.345, "c": 7.204, "alpha": 109.44, "beta": 106.89, "gamma": 91.3}, "sites": [["Mg", "1a", 0, 0, 0], ["Mn", "1c", 0, 0.5, 0], ["Mn", "1f", 0.5, 0, 0.5], ["P", "2i", 0.3951, 0.5924, 0.745], ["O", "2i", 0.1919, 0.6776, 0.8738], ["O", "2i", 0.3037, 0.317, 0.0982], ["O", "2i", 0.341, 0.2888, 0.6483], ["O", "2i", 0.3483, 0.7459, 0.5985], ["F", "2i", 0.134, 0.8858, 0.2357]], "relaxed_in": "r²SCAN+U (U = 1.7 eV on Mn)", "starting_structure": "a calculated one from the Materials Project"}, "values": {"neel_temperature_K": 30, "mean_field_temperature_K": 70, "curie_weiss_temperature_K": -39, "model_keeps_the_order": null, "magnon_bandwidth_meV": null, "mean_spins_with_what_they_induce_μB": {"Mn1": 4.0, "Mn2": 4.0}, "chief_couplings": [{"pair": "Mn1–Mn2", "distance_Å": 3.81, "neighbours": 2, "spins": "opposed", "J_meV": -7.18}, {"pair": "Mn1–Mn2", "distance_Å": 5.08, "neighbours": 2, "spins": "parallel", "J_meV": 0.66}, {"pair": "Mn1–Mn2", "distance_Å": 5.29, "neighbours": 2, "spins": "opposed", "J_meV": 0.63}, {"pair": "Mn1–Mn2", "distance_Å": 6.16, "neighbours": 2, "spins": "parallel", "J_meV": 1.38}, {"pair": "Mn1–Mn1", "distance_Å": 5.08, "neighbours": 2, "spins": "opposed", "J_meV": -0.94}, {"pair": "Mn1–Mn1", "distance_Å": 5.35, "neighbours": 2, "spins": "parallel", "J_meV": -0.16}]}, "ground_state": {"method": "r²SCAN+U", "program": "dft", "energy_above_hull_meV_per_atom": 55, "magnetic_order": "antiferromagnetic"}, "notes_on_the_results": {"notes": ["They are fitted to E = −Σ J e·e over pairs of unit vectors, so a positive J favours parallel spins. There are 16 couplings, out to 7.5 Å, which take in those of longer bonds. Of the couplings, 10 are too small to tell from none, and taken as none. The fit has no separate term for 3 bonds within that reach. The fit misses the energies by 0.04 meV per spin, where those energies span 18 meV per spin.", "All of one atom's couplings add up to: Mn1 +18.7, Mn2 +17.2 meV. In such a sum each counts as positive where it favours this order. In the model, parallel spins lie 14 meV per spin above this order, with the structure held.", "Cooled in UppASD, the model ends in a spiral or canted state, 0.02 meV per spin below this order. That gain is 0.2% of the cooled state's energy. In that state the Mn1–Mn2 pairs at 5.29 Å that are opposed in this order have a mean cosine of −0.50, and the Mn1–Mn2 pairs at 6.16 Å that are parallel in this order have a mean cosine of +0.87. The gain is under twice what the fit misses its own energies by, so it doesn't show which state is really lower.", "In a classical Monte Carlo (UppASD) the cooled state orders at 30 K, against 70 K in mean field. That state isn't the collinear order that was calculated, but is nearly level with it and has no net moment either, so its temperatures are taken for the crystal's.", "The remaining notes are on the crystal's structure and ground state.", "Learned potentials relaxed some other structures of this formula and put them higher, and DFT didn't calculate them, so one may still be lower."]}, "run_times": {"this_property": ["r²SCAN+U single point, 27 runs (spin-polarised): from 11 s (30 atoms, 30 k-points) to 22 s (30 atoms, 36 k-points) on 16 vCPUs (AMD EPYC), summing to 7.1 min.", "UppASD, classical Heisenberg Monte Carlo temperature scan with the model's ground state (4 spins and 20 couplings per cell, supercells of some thousands of spins): 22 s on 16 vCPUs (Intel Xeon).", "Together these used 2.0 vCPU-hours."]}}